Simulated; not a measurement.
{"formula": "Ti4NbGe3", "space_group": "I4/mcm", "property": "relaxed structure and formation energy", "method": {"name": "r²SCAN", "program": "dft", "known_error": "On alloys and other crystals with few anions or none in our tests, it missed measured formation enthalpies by 0.05 eV per atom and volumes by 1.5% on average. Its competing phases and elements may have used any of our builds. Put on one zero, their energies agreed within 0.13 meV per atom in nine of ten, but about one magnetic run in fifty ended in another state."}, "notes": ["A learned potential took the relaxation's first steps, and DFT finished it. No distortion of lower symmetry was looked for, except any that an order of spins or orbitals brings, so the crystal may be unstable against one.", "The hull is built from a list of measured and predicted phases of these elements, in the same method. Most of those were relaxed by a learned potential and then loosely by DFT, which in a few left the potential's cell as it was.", "In our tests the cohesive energies of 22 transition metals missed by 0.4 eV per atom on average, and a compound carries its elements' errors in proportion.", "The states at the Fermi level are averaged over about 0.1 eV.", "A label such as Ge1 counts that element's sites, in the structure's order.", "The formation energy is relative to ω-Ti (lower in r²SCAN than its usual form), bcc Nb and diamond Ge.", "Our list of phases has no other structure of this formula, so none was compared."], "values": {"formation_energy_eV_per_atom": -0.679, "energy_above_hull_meV_per_atom": 40, "cohesive_energy_eV_per_atom": 5.28, "band_gap_eV": 0.0, "states_at_fermi_level_per_eV_per_atom": 0.67, "unenhanced_sommerfeld_coefficient_mJ_per_K2_per_mol_of_atoms": 1.57, "density_g_per_cm3": 6.47, "volume_Å3_per_atom": 16.12, "magnetic_order": "none", "dimensions_of_bonding": 3, "is_polar": false, "nearest_neighbours_Å": {"Ge–Ge": 2.56, "Nb–Nb": 2.56, "Ti–Ge": 2.64}, "neighbours": {"Ti": "6 Ge at 2.64 to 2.94 Å, 7 Ti at 2.88 to 3.31 Å and 2 Nb at 3.18 Å", "Nb": "2 Nb at 2.56 Å, 4 Ge at 2.68 Å and 8 Ti at 3.18 Å", "Ge1": "2 Ge at 2.56 Å and 8 Ti at 2.67 Å", "Ge2": "8 Ti (2 at 2.64, 2 at 2.68 and 4 at 2.94 Å) and 2 Nb at 2.68 Å"}, "lowest_mixture_of_other_formulas": [{"formula": "Ti5Ge3", "space_group": "P6_3/mcm", "share_of_atoms": 0.714, "formation_energy_eV_per_atom": -0.75, "structure_is_from": "the Materials Project"}, {"formula": "Ti3Nb7Ge6", "space_group": "Cm", "share_of_atoms": 0.286, "formation_energy_eV_per_atom": -0.641, "structure_is_from": "our own calculations"}], "energy_above_that_mixture_meV_per_atom": 40}, "structure": {"cell": {"a": 10.033, "c": 5.123}, "sites": [["Ti", "16k", 0.0764, 0.2207, 0], ["Nb", "4b", 0, 0.5, 0.25], ["Ge", "4a", 0, 0, 0.25], ["Ge", "8h", 0.166, 0.666, 0]], "relaxed_in": "r²SCAN", "before_relaxation": {"source": "a calculated one, made by putting other elements into a structure from the Materials Project or the Crystallography Open Database and relaxing it with the learned potential PET-OMat", "space_group": "I4/mcm", "cell": {"a": 10.116, "c": 5.128}, "sites": [["Ti", "16k", 0.076, 0.2203, 0], ["Nb", "4b", 0, 0.5, 0.25], ["Ge", "4a", 0, 0, 0.25], ["Ge", "8h", 0.1664, 0.6664, 0]]}}, "notes_on_the_results": {"notes": ["No lower state came from starting with parallel or opposed spins."]}, "run_times": {"relaxation_and_ground_state": ["The learned potential PET-MAD, first guess at the structure, which DFT may not use (16 atoms): 11 s on 4 vCPUs (AMD EPYC).", "r²SCAN single point, 8 runs: from 19 s (16 atoms, 160 k-points, spin-polarised, light settings) to 2.2 min (32 atoms, 80 k-points, spin-polarised, light settings) on 4 vCPUs (Intel Xeon), summing to 5.3 min.", "r²SCAN single point, 2 runs (spin-polarised, light settings): 9 s (16 atoms, 160 k-points) and 19 s (32 atoms, 80 k-points) on 16 vCPUs (AMD EPYC).", "r²SCAN single point (16 atoms, 160 k-points, light settings): 3 s on one H100 GPU.", "r²SCAN relaxation (16 atoms, 160 k-points, 5 steps): 24 s on 4 vCPUs (Intel Xeon 6975P-C).", "r²SCAN single point with band energies (16 atoms, 160 k-points, bands at 129 k-points): 44 s on 4 vCPUs (Intel Xeon 6975P-C).", "Together these used 34 vCPU-minutes and 3 s of an H100."]}}